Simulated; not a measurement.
{"material": "amorphous Ge₂₆Sb₁₇Se₅₇", "nominal_atomic_percent": {"Ge": 26.0, "Sb": 17.0, "Se": 57.0}, "how_its_cells_were_made": "A learned potential (a NEP) cooled 6 melts of about 100 atoms (starting temperature 1200 K) at 0.7 K/ps, under 0.3 GPa, and another, PET-MAD, annealed them. VASP, in r²SCAN+rVV10 without spin, then relaxed each glass's atoms and volume at 0 K. The melts were cooled under a load, which was chosen to bring six trial glasses near their measured densities. So fast a quench leaves more disorder than a real glass has, and the composition may really crystallise or unmix.", "cell": "Number 3 of 6. One cell's values scatter about the glass's.", "atoms_in_the_cell": {"Ge": 25, "Sb": 16, "Se": 55}, "structure": {"method": "A learned potential's quench, last relaxed in r²SCAN+rVV10 by our DFT code.", "cubic_cell_side_angstrom": 14.116, "positions_angstrom": {"Ge": [[6.18, 0.14, 2.62], [6.11, 7.41, 9.52], [6.96, 1.29, 11.71], [3.6, 13.59, 9.08], [13.86, 8.37, 10.55], [0.59, 7.76, 0.11], [7.66, 4.85, 5.75], [3.46, 8.34, 11.57], [10.17, 2.81, 13.09], [4.57, 3.15, 2.91], [0.41, 12.11, 8.45], [8.95, 12.74, 9.32], [5.96, 3.12, 4.94], [12.78, 2.17, 3.99], [5.9, 0.95, 8.32], [12.28, 5.18, 5.9], [7.76, 4.85, 11.57], [9.3, 14.04, 7.29], [9.67, 10.75, 6.52], [8.11, 8.93, 0.94], [2.63, 13.81, 0.61], [11.41, 13.17, 4.53], [4.74, 6.68, 3.45], [8.98, 6.01, 0.58], [9.42, 4.23, 3.98]], "Sb": [[3.63, 5.54, 7.27], [3.59, 9.84, 8.08], [11.08, 10.72, 11.73], [10.98, 7.26, 8.41], [13.66, 1.2, 14.04], [6.62, 10.12, 2.8], [0.58, 10.83, 2.64], [12.72, 12.14, 13.72], [13.34, 1.76, 9.97], [1.39, 4.32, 1.96], [2.65, 12.59, 5.59], [5.47, 11.26, 0.32], [7.72, 12.94, 13.81], [11.77, 8.67, 4.6], [0.9, 4.95, 12.22], [2.84, 1.19, 11.12]], "Se": [[6.8, 13.29, 10.18], [4.32, 3.11, 6.71], [4.29, 5.14, 1.65], [6.97, 7.1, 14.03], [12.94, 3.19, 1.83], [12.03, 10.99, 6.03], [6.01, 0.67, 4.91], [10.23, 7.86, 1.38], [2.88, 6.36, 4.92], [13.16, 7.35, 6.57], [2.61, 6.78, 13.49], [1.27, 3.17, 9.55], [13.25, 5.94, 14.0], [8.34, 13.36, 2.19], [11.61, 0.0, 6.87], [2.42, 11.45, 9.88], [10.68, 4.78, 7.6], [7.0, 6.59, 3.99], [1.95, 0.22, 7.4], [9.33, 8.62, 5.5], [8.37, 12.53, 5.64], [3.97, 13.39, 12.74], [10.48, 2.16, 4.63], [5.65, 1.91, 1.16], [4.41, 8.79, 2.43], [8.73, 3.95, 1.69], [0.3, 14.02, 11.46], [1.79, 7.56, 9.79], [12.19, 10.89, 1.81], [5.73, 7.06, 7.2], [2.37, 2.31, 3.3], [0.08, 9.47, 12.66], [1.14, 10.62, 6.49], [12.43, 6.47, 10.39], [9.02, 10.42, 8.77], [9.0, 2.63, 10.85], [10.02, 5.34, 12.66], [10.54, 13.13, 11.03], [5.41, 2.53, 10.21], [12.83, 10.16, 9.43], [12.64, 3.05, 12.28], [11.27, 0.11, 0.22], [11.31, 5.77, 3.8], [13.73, 0.02, 4.0], [4.37, 12.67, 2.25], [5.68, 9.71, 9.84], [8.2, 1.96, 7.56], [4.83, 11.67, 6.67], [13.99, 3.59, 5.55], [8.55, 10.52, 13.23], [0.75, 8.23, 2.43], [1.87, 11.36, 0.51], [4.69, 6.21, 10.95], [8.36, 6.77, 10.04], [2.0, 3.14, 13.78]]}}, "density": {"method": "The volume that VASP's r²SCAN+rVV10 gave after the learned potential's quench.", "known_error": "It was about 4% under the measured density in 32 chalcogenide glasses and films.", "g_per_cm3": 4.79}, "thermal_conductivity": {"method": "Calculated by the harmonic theory of Allen and Feldman, in r²SCAN+rVV10 without spin, by our plane-wave PAW DFT code. That relaxed the cell's atoms again at its volume, to 0.003 eV/Å, and found its force constants by perturbation theory, at 300 eV and Γ. They were interpolated to 4×4×4 wavevectors, with the long-ranged forces of the Born charges. A mode's diffusivity sums its couplings to the others by the heat flux, and we gave that sum's delta function a Gaussian's standard deviation of 0.39 meV, which is four spacings of the lower half of the modes. The modes have Bose–Einstein statistics, and the structure is frozen at every temperature. Anharmonicity, the long free paths of sound waves, any electrons' heat and a film's interfaces are left out.", "known_error": "It usually reads low, and it failed its check on changes. For about 35 chalcogenide glasses and films at room temperature, it gave a median of about 0.75 of the measured value, and 0.6 to 1.15 for eight in ten. Most bulk selenides read about 0.7, as did Ge₂Sb₂Te₅, the best-measured film, while one laboratory's films and two Te-rich glasses mostly read high. It followed the changes among bulk Ge–Ga–Se glasses, but among like tellurides it did worse than assuming none. Other temperatures are unchecked, and many such glasses soften or crystallise below 600 K.", "at_300_k_w_per_m_k": 0.156, "along_x_y_and_z_at_300_k_w_per_m_k": [0.151, 0.178, 0.14], "by_temperature_w_per_m_k": {"100 K": 0.14, "150 K": 0.15, "200 K": 0.153, "250 K": 0.155, "300 K": 0.156, "400 K": 0.157, "500 K": 0.158, "600 K": 0.158}}, "dielectric_response": {"method": "Perturbation theory in r²SCAN+rVV10 by our DFT code, on one shifted k-point, with the ions' part from the harmonic modes at Γ. One soft mode can dominate that part in a cell.", "known_error": "These weren't checked against measurements, and defect levels in a quenched cell's gap can inflate them. In 99 chalcogenide cells the electronic constant was a median 6% above that of a method in VASP, and the static one 9%. In this cell, the program warned that the k-points may be too few for this response.", "electronic_dielectric_constant": 9.22, "static_dielectric_constant": 20.0, "mean_born_charges_e": {"Ge": 2.28, "Sb": 2.61, "Se": -1.8}}, "run_times": ["r²SCAN+rVV10 relaxation, perturbation theory with a field and Allen–Feldman sums in our DFT code (96 atoms): 859 s on 16 vCPUs (AMD EPYC)."]}